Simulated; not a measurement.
{"film": "amorphous In–Ga oxide (In:Ga = 1:1)", "defect": "two H in an oxygen vacancy", "series": "Pairs of H in oxygen vacancies in amorphous In–Ga oxide (In:Ga = 1:1), from site to site", "method": "Plane-wave PAW DFT in our DFT code, at the one k-point (¼, ¼, ¼) and at the film's own fixed lattice. r²SCAN found the structures, with the middle of a smooth cutoff at 330 eV in the searches and then at 540 eV. HSE06, DD-PBE0 and HISS are single points at those structures, at 510 eV. DD-PBE0 has 1/ε∞ = 0.275 of exact exchange, by the film's calculated ε∞, and HISS is a double range-separated hybrid. An even number of electrons was relaxed without spin, and then tested for a lower magnetic state in r²SCAN, but in the hybrids only at saddles with a narrow gap. \"HSE06, relaxed\" is no single point, but has each structure converged again in HSE06. At each charge DFT relaxed starting structures about the site, and for a full shell that stayed there a learned potential proposed more. The lowest form at the site was taken, which needn't be the lowest in the cell. Where hops were searched, it then settled, step by step, into any lower minimum that it reaches with its electrons kept, either over less than 0.2 eV or, if that minimum is no hop away, by a way no higher than its lowest hop. Values are for the settled form unless they say otherwise. At charge 0 only forms with both H on metals were searched, and others may lie lower. At +2, which was searched less widely, the pair is H₂, or one H on metal with a hydroxyl near it. A formation energy has the Fermi level at the conduction edge, counts O from ½O₂ and H from ½H₂ at rest, and has Kumagai and Oba's correction for a charge's images. A level (q/q′) is the Fermi level at which those charges tie. Levels are counted from the same method's conduction edge in the perfect cell, with its atoms at rest, so a negative one is in the gap and a positive one in the band. That edge is at Γ, from a 2×2×2 mesh. Electrons that spread over more than a quarter of the atoms are the band's, and give no value. Atoms' shares and charges, lengths and harmonic wavenumbers are r²SCAN's. A free energy adds the ideal gas and three modes for each atom that comes or goes, and no other change in the film's vibrations or edges. To see whether the glass itself had relaxed, each full shell's form was undone, with any missing O put back in the best of up to 25 holes. A form one hop away wasn't, and may include such a gain. It's the end of one of the lowest few hops, and others may end lower. In, Ga and Zn count as bonded to O within 2.65, 2.35 and 2.5 Å, and to H within 2.45, 2.2 and 2.25. A bond to O is broken or made if it passes that by 0.15 Å on both sides. Coordinates are in Å from the O, the vacant site, the H or the middle of two H.", "film's_making": "The film is modelled by 8 cubic, periodic and stoichiometric cells of 180 atoms, with no surface and no hydrogen of their own. A learned potential cooled each from a melt, at 10 K/ps from 1,900 to 700 K, at no pressure. r²SCAN relaxed the cells to zero pressure, though a cube keeps a shear stress of about 1 GPa, and aged them: it put a vacancy (neutral, and +2) or a proton at each O, or a hydride beside each metal atom, relaxed, undid that and relaxed again, and kept any form that was over 0.04 eV lower with no O–O or metal–metal bond. A wider search can still find lower ones. A sputtered or ALD film isn't made so, and its structure may differ.", "known_errors": "At 34 sites r²SCAN's search was repeated with twice the effort and another seed. Of their 60 forms, 49 kept their energy within 0.05 eV. Seven came out lower, by up to 0.4 eV (about 30% of r²SCAN's gap), and four higher, by up to 0.75. Forms in five compositions were relaxed again in cells eight times as large, in r²SCAN at the lower cutoff and with no new search. Some bare vacancies then gave their electrons to the band, and fell by 0.4 to 1.5 eV (30% of r²SCAN's gap or more), so the small cell can hold forms that a film wouldn't. They were all three neutral ones whose filled level lay within 0.3 eV of the conduction edge, three of 13 from there to 0.7, and seven of nine at +1 within 0.6, but none of 13 deeper forms. With electrons kept at the defect, 39 levels moved by 0.05 eV (root mean square; 4% of that gap), and 81 formation energies by 0.06, but 20 others, in which more than five atoms move over 0.5 Å, by 0.18 (15%). At the same structures, 16 r²SCAN levels differed in VASP by 0.04 eV, and 40 formation energies by 0.07 (root mean squares; 3 and 5% of the gap). From each method's conduction edge, 29 levels lay on average 0.57 eV higher in r²SCAN than in the RPA with G₀W₀'s edge, and 0.40 higher in HSE06 (19 and 14% of G₀W₀'s gap). DD-PBE0's and HISS's differed from the RPA's by 2 and 5% of it (root mean squares), though their gaps are 17% wider.", "lab_check": "We found no measured thermodynamic level or formation energy of this defect in an amorphous film, so those and their trends with composition are unchecked. HSE06's gap of amorphous InGaZnO₄ is 21% under measured ones, and DD-PBE0's and HISS's are 8 to 9% over.", "cell": {"atoms": "In36 Ga36 O108", "side_Å": 13.31, "film's_density_g/cm³": 6.02}, "site": "cell 4, site 131 (In2Ga), an O that was chosen at random, apart from its cell's others", "that_O_in_the_perfect_film": {"its_metals_(and_how_many_O_each_has)": "Ga at 1.83 Å (4 O), In at 2.09 Å (5 O), In at 2.10 Å (6 O)", "Bader_charge_e": -1.29, "electron's_potential_energy_over_the_mean_at_O_eV": 0.13, "atoms_within_3.5_Å_xyz": "O 0.00 0.00 0.00; Ga 0.07 1.11 -1.46; In 0.84 0.70 1.78; In -1.60 -1.18 0.65; O -0.91 -0.24 2.64; O 2.60 1.05 0.70; O 1.59 0.66 -2.41; O -2.97 -0.02 -0.51; O -0.25 2.89 -1.04; O -1.15 0.69 -2.80; O -0.21 2.46 2.18; O 2.79 -1.72 -0.69; O -1.55 -2.94 -0.57"}, "cell's_gap_eV": {"r²SCAN": 1.42, "HSE06": 2.5, "DD-PBE0": 3.45, "HISS": 3.5, "HSE06, relaxed": 2.54}, "calculated_static_permittivity_in_the_correction": 12.9, "charges": [{"charge": "+2", "starting_structures": "31, of which 2 went to another place or bonding", "hydrogen_is": "one H on metal and a hydroxyl", "hydrogen": [{"nearest_O_Å": 2.645, "its_metals": "Ga at 1.66 Å (3 O), In at 2.26 Å (5 O)", "other_H_Å": 2.608, "Bader_charge_e": -0.48}, {"nearest_O_Å": 0.98, "next_O_Å": 1.9, "between_those_O_Å": 2.87, "nearest_O's_metals": "In at 2.23 Å (5 O), In at 2.27 Å (6 O), In at 2.43 Å (6 O)", "other_H_Å": 2.608, "Bader_charge_e": 0.6}], "from_the_chosen_site_Å": 1.6, "film's_change": {"furthest_move": "In by 0.92 Å", "move_over_0.5_Å": "2 In", "bonds_broken": "4 In–O and 1 Ga–O", "bonds_made": "3 In–O"}, "atoms_within_3.5_Å_xyz": "H 1.15 -0.01 0.62; H -1.15 0.01 -0.62; O -1.73 -0.31 0.10; Ga 1.44 1.03 -0.64; O 0.13 0.56 -1.91; In -0.37 -1.45 1.45; O 1.15 2.75 -0.17; O -0.13 -3.12 0.21; O 1.42 -1.91 -2.10; O 0.49 -0.38 3.15; O -1.51 2.45 1.66; Ga -0.50 3.31 0.35; Ga 0.97 -0.49 -3.20; O 2.92 0.59 -1.60", "H's_wavenumbers_cm⁻¹": [3452, 1518, 1032, 804, 717, 653], "formation_energy_eV": {"r²SCAN": 3.08, "HSE06": 3.36, "DD-PBE0": 4.2, "HISS": 4.43, "HSE06, relaxed": 3.42}, "of_which_the_images'_correction_in_r²SCAN_eV": 0.41, "to_add_for_a_free_energy_eV": {"for its O, against 0.2 bar of O₂": {"100 °C": -0.39}, "for its H, against 0.05 bar of H₂": {"100 °C": 0.74}, "note": "Those two gases can't be in equilibrium together. In H₂, water sets a far lower potential for O, which wasn't calculated."}}, {"charge": "+1", "starting_structures": "2, of which 2 gave electrons to the conduction band", "no_form": "r²SCAN found none here, and the hybrids weren't tried."}, {"charge": "0", "starting_structures": "39", "hydrogen_is": "two H on metals", "hydrogen": [{"nearest_O_Å": 2.686, "its_metals": "In at 1.78 Å (4 O)", "other_H_Å": 2.622, "Bader_charge_e": -0.4}, {"nearest_O_Å": 2.714, "its_metals": "Ga at 1.61 Å (3 O), In at 2.32 Å (5 O), In at 2.34 Å (4 O)", "other_H_Å": 2.622, "Bader_charge_e": -0.47}], "from_the_chosen_site_Å": 0.93, "film's_change": {"furthest_move": "O by 0.86 Å", "move_over_0.5_Å": "2 O", "bonds_broken": "1 In–O"}, "H's_wavenumbers_cm⁻¹": [1676, 1540, 788, 724, 637, 493], "formation_energy_eV": {"r²SCAN": 4.14, "HSE06": 4.04, "DD-PBE0": 4.05, "HISS": 4.28, "HSE06, relaxed": 4.04}, "to_add_for_a_free_energy_eV": {"for its O, against 0.2 bar of O₂": {"100 °C": -0.39}, "for its H, against 0.05 bar of H₂": {"100 °C": 0.59}, "note": "Those two gases can't be in equilibrium together. In H₂, water sets a far lower potential for O, which wasn't calculated."}}], "level_(+2/0)_from_the_conduction_edge_eV": {"r²SCAN": 0.53, "HSE06": 0.34, "DD-PBE0": -0.07, "HISS": -0.08, "HSE06, relaxed": 0.31}, "stable_charge_at_the_conduction_edge,_before_any_hop": {"r²SCAN": "+2", "HSE06": "+2", "DD-PBE0": "0", "HISS": "0", "HSE06, relaxed": "+2"}, "those_methods_agree_on_it": false, "formation_energy_of_this_site's_vacancy_with_no_H,_before_any_settling_elsewhere,_by_charge_eV": {"+2": {"r²SCAN": 3.04, "HSE06": 3.3, "DD-PBE0": 4.15, "HISS": 4.47, "HSE06, relaxed": 3.36}, "0": {"r²SCAN": 4.06, "HSE06": 3.92, "DD-PBE0": 3.99, "HISS": 4.41}}, "energy_of_filling_it_from_H₂,_for_each_H,_with_electrons_at_the_conduction_edge_eV": {"from charge 0 to 0": {"r²SCAN": 0.04, "HSE06": 0.06, "DD-PBE0": 0.03, "HISS": -0.07}, "from charge +2 to 0": {"r²SCAN": 0.55, "HSE06": 0.37, "DD-PBE0": -0.05, "HISS": -0.09, "HSE06, relaxed": 0.34}}, "note_on_the_runs": "A run of rough relaxations has up to four, with the time of all and the steps of the longest.", "run_times": ["rough r²SCAN relaxations of a search, in our DFT code, 28 runs (180 to 181 atoms): 80 to 746 s each on 8 vCPUs (AMD EPYC).", "relaxations with a learned potential, and not DFT, 2 runs (181 atoms): 8 s each on one shared H100.", "r²SCAN relaxation and single point, in our DFT code, 2 runs (181 atoms): 282 to 286 s each on 8 vCPUs (AMD EPYC).", "single points in HSE06, DD-PBE0, HISS, with the search for lower states, in our DFT code, 3 runs (180 to 181 atoms): 39 to 56 s each on one H200.", "HSE06 relaxation and single point, in our DFT code, 3 runs (180 to 181 atoms): 21 to 31 s each on one H200.", "r²SCAN force constants by finite differences, in our DFT code, 3 runs (180 to 181 atoms): 295 to 772 s each on 8 vCPUs (AMD EPYC).", "the molecule O₂ in each method, in our DFT code (2 atoms): 256 s on 8 vCPUs (AMD EPYC).", "the molecule H₂ in each method, in our DFT code (2 atoms): 149 s on 8 vCPUs (AMD EPYC).", "rough r²SCAN relaxations of a search, in our DFT code (180 atoms): 12 s on one H200.", "r²SCAN relaxation and single point, in our DFT code (180 atoms): 20 s on one H200.", "single points in r²SCAN, HSE06, DD-PBE0, HISS, with the search for lower states, in our DFT code (180 atoms): 140 s on one H200.", "single points in HSE06, with the search for lower states, in our DFT code (180 atoms): 45 s on one H200."]}